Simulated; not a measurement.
{"material": "amorphous SiO₂/largely crystalline HfO₂ with an oxide layer of 75% Ge and 25% Ca", "family": "dipole layers between amorphous silica and largely crystalline hafnia", "design": {"dopant": "Ge", "codopant": "Ca", "share": 25}, "added_cations_1e14_per_cm2": {"Ca": 1.81, "Ge": 5.44}, "method": "Learned potentials made this structure. NEP89 quenched the two films, and PET-MAD relaxed them, and then, with every mass set to 25 u, melted the middle of the stack at 5000 K, held it at 3200 K for 4.5 ps, cooled it to 1400 K in 9 ps and then to 100 K, and relaxed it. r²SCAN at 500 eV (PAW, Γ point, dipole correction) then relaxed it for up to 12 steps, towards 0.12 eV/Å. Atoms tagged 0 stayed where the potentials put them, and those tagged 2 moved as one body. The undoped stacks' and crystalline oxides' values were calculated beforehand in the DFT code, with the same PAW files. A threshold shift is the vacuum step of a blank, which is the same stack with a layer of HfO₂, less this stack's.", "check_against_measurements": "This method missed its check: for six elements, differences between mean shifts were 0.32 V off, where 0.25 was allowed and predicting no change gives 0.44. That supports a large change's direction, and not its size. The other quantities are unchecked. No measured shift was compared for Ca. No measured shift was compared for Ge.", "limits": "There is no silicon channel, gate metal or fixed charge, and the layer was put at the interface by hand. The potentials have no explicit long-range electrostatics. PET-MAD's energies favour large dipoles more than r²SCAN's do, so it probably exaggerates differences between layers. The slab's free faces can set its gap. The melt's height is fixed by an assumed volume for each oxide, which the added thickness mostly repeats.", "note": "This is one small glass. Its step scatters from glass to glass by 0.6 to 1.2 V, depending on the layer, so only the mean of many is a prediction. A state's shares are as the DFT code divides it among the atoms, and another division would give other shares.", "zero_of_the_shifts": "The blank only adds HfO₂ to HfO₂, which should shift nothing, yet its vacuum step lies 0.26 ± 0.05 V from that of the stack with no layer, for an unknown cause. So the zero of these shifts is unsure by about that much, and those from the blank were mostly more negative than the measured ones. This layer's mean shift is negative from the blank and positive from the stack with no layer, so the calculation doesn't show which way it moves a threshold.", "threshold_shift_of_all_cells_V": {"mean": -0.26, "standard_error": 0.087, "cells": 128, "mean_from_the_stack_with_no_layer": 0.005}, "r2SCAN": {"vacuum_step_hafnia_less_silica_eV": -2.863, "slab_gap_eV": 2.872, "highest_filled_state_shares": {"O": 0.95, "Si": 0.05, "Hf": 0.0, "Ge": 0.0, "Ca": 0.0}, "lowest_empty_state_shares": {"O": 0.54, "Si": 0.01, "Hf": 0.26, "Ge": 0.18, "Ca": 0.01}, "threshold_shift_V": 0.86, "largest_force_left_eV_per_angstrom": 0.115, "dopants": {"Ca": {"effective_coordination_number": 5.14, "oxygen_bond_angstrom": 2.393, "share_of_its_oxygens_on_Si": 0.2, "share_of_its_oxygens_on_Hf": 0.5}, "Ge": {"effective_coordination_number": 4.12, "oxygen_bond_angstrom": 1.776, "share_of_its_oxygens_on_Si": 0.38, "share_of_its_oxygens_on_Hf": 0.48}}, "Si_O_Si_bridges": 43, "oxygens_on_one_Si": 11, "O_O_bonds": 0}, "structure_from_the_learned_potentials": {"cell_angstrom": [10.5, 10.5, 30.0], "elements": "O O Si O Si Si Si O O O O Si O O O O O O O Si O Si O Si O Si Si O O Si O Si O O O O O Si O O Si O Si Si O O Si O O O O Si Si O O O Si O Si O O O O O O O O Si O Si Si O Hf O O Hf O Hf O O Hf O Hf O O O O O Hf Hf O O Hf O O O O Hf O O Hf O O O O O O O Hf Hf O O O O Hf O Hf O Hf Hf O O Hf Hf Hf O O Hf O O Hf O Hf O O O O Hf O Hf O O O O Ge O O O Ca Ge Ge O O O Ge Ge Ge O O O O Ca O O O O", "tags": "0111000110110110100101010110110110111100010001011111101100011000100111012211111112222121122112112121121111221221212222211222112122222111221121211111111111111111111111", "positions_angstrom": [[1.367, 3.552, 9.273], [3.33, 5.29, 10.254], [6.643, 5.198, 9.769], [7.295, 3.628, 13.472], [2.68, 0.043, 7.478], [1.785, 3.06, 7.777], [7.221, 2.867, 6.162], [5.151, 6.901, 12.701], [0.604, 7.141, 13.047], [1.906, 1.447, 7.71], [3.701, 0.787, 12.728], [4.22, 6.41, 11.322], [5.672, 4.278, 8.865], [8.638, 1.322, 13.653], [3.199, 3.26, 14.182], [3.459, 10.0, 8.824], [1.102, 8.976, 14.928], [0.466, 3.497, 6.852], [2.461, 7.602, 8.804], [2.421, 9.295, 15.959], [6.526, 1.433, 5.761], [0.214, 5.636, 12.629], [8.234, 2.994, 7.514], [7.542, 9.778, 10.798], [9.153, 5.465, 6.784], [6.046, 8.199, 12.871], [7.806, 2.506, 14.518], [6.089, 9.77, 6.995], [10.148, 0.821, 11.138], [3.879, 9.987, 13.68], [8.081, 5.749, 9.102], [10.394, 9.73, 10.97], [0.794, 5.117, 11.238], [5.876, 3.805, 6.375], [2.535, 3.111, 11.568], [0.816, 9.488, 12.253], [5.65, 6.226, 10.463], [2.07, 4.316, 10.556], [10.291, 7.312, 8.097], [7.688, 7.738, 7.572], [4.943, 3.433, 7.685], [7.753, 7.188, 18.825], [8.811, 6.591, 7.905], [9.366, 3.856, 6.632], [3.839, 0.305, 6.33], [3.735, 7.954, 10.875], [5.399, 0.698, 6.727], [8.947, 9.026, 11.142], [7.412, 7.824, 13.688], [2.98, 8.67, 13.298], [3.039, 5.86, 12.495], [7.416, 7.202, 15.17], [8.17, 4.185, 12.212], [5.242, 8.067, 8.785], [7.176, 4.311, 11.001], [9.104, 5.448, 12.645], [3.756, 8.474, 9.356], [8.5, 3.417, 5.242], [6.584, 8.789, 8.162], [3.347, 10.394, 15.173], [8.769, 6.342, 15.412], [1.533, 9.385, 7.181], [3.312, 3.668, 7.475], [7.314, 9.8, 9.211], [1.058, 1.525, 13.62], [0.505, 9.265, 9.574], [5.182, 1.82, 7.917], [8.94, 1.474, 11.992], [9.221, 3.032, 11.798], [1.383, 8.5, 13.359], [1.046, 8.33, 8.36], [7.597, 0.808, 11.352], [8.516, 9.564, 23.223], [5.018, 0.499, 24.751], [2.866, 6.415, 19.655], [9.447, 2.504, 17.638], [8.546, 0.819, 16.734], [4.764, 5.307, 19.329], [8.926, 4.629, 17.551], [6.674, 4.636, 19.393], [10.172, 2.279, 20.739], [10.264, 5.432, 22.942], [1.512, 4.312, 23.227], [3.266, 0.176, 22.939], [3.264, 5.423, 22.933], [8.93, 3.208, 15.45], [10.266, 0.181, 22.931], [6.544, 1.993, 15.428], [10.044, 4.902, 15.936], [6.766, 6.899, 24.324], [1.514, 0.498, 24.752], [10.308, 1.174, 18.929], [1.255, 10.274, 19.07], [1.512, 2.94, 24.702], [5.18, 7.3, 17.905], [1.602, 3.989, 21.098], [5.011, 2.941, 24.706], [8.622, 5.323, 19.512], [3.264, 2.897, 22.745], [3.098, 3.69, 18.986], [6.831, 2.798, 20.477], [8.513, 5.751, 24.758], [4.402, 5.066, 17.362], [3.297, 8.009, 16.345], [10.377, 8.955, 18.979], [1.536, 8.962, 20.971], [10.265, 8.154, 22.745], [6.765, 8.152, 22.741], [6.932, 8.042, 20.705], [10.266, 6.902, 24.33], [5.015, 5.75, 24.747], [8.496, 4.023, 21.099], [10.266, 2.905, 22.744], [6.534, 9.384, 19.03], [3.266, 6.896, 24.32], [3.265, 8.149, 22.736], [10.267, 1.648, 24.325], [6.767, 0.18, 22.934], [6.766, 1.646, 24.329], [3.181, 2.642, 20.7], [8.511, 9.282, 21.13], [8.516, 0.498, 24.751], [1.515, 9.563, 23.223], [3.266, 1.646, 24.33], [1.424, 5.024, 19.166], [4.87, 3.956, 21.027], [8.515, 8.193, 24.697], [3.464, 8.114, 20.624], [5.014, 8.191, 24.695], [8.517, 2.94, 24.699], [5.015, 4.308, 23.226], [6.766, 5.427, 22.935], [8.516, 4.315, 23.229], [5.374, 9.42, 13.743], [5.333, 0.533, 17.533], [8.35, 1.56, 20.796], [1.518, 8.192, 24.696], [5.017, 9.562, 23.223], [5.017, 1.499, 20.146], [10.062, 8.023, 20.659], [1.517, 5.75, 24.753], [10.498, 6.279, 19.73], [6.76, 2.901, 22.748], [1.122, 5.218, 17.2], [5.056, 10.453, 19.258], [1.67, 1.296, 20.585], [7.404, 8.498, 16.241], [6.394, 8.909, 11.466], [2.828, 3.523, 16.566], [6.852, 1.283, 17.033], [6.723, 8.1, 17.765], [5.97, 6.484, 15.471], [3.175, 5.648, 15.353], [0.872, 4.833, 13.97], [2.505, 2.072, 12.96], [2.751, 4.937, 13.863], [4.401, 6.548, 16.342], [0.586, 2.705, 16.593], [5.192, 6.882, 20.589], [3.444, 9.665, 19.202], [7.29, 2.338, 18.403], [10.478, 0.696, 15.235], [5.101, 9.395, 21.073], [1.676, 10.16, 17.106], [8.417, 6.71, 21.08], [10.225, 3.676, 19.306]]}, "structure_after_r2SCAN": {"cell_angstrom": [10.5, 10.5, 30.0], "elements": "O O Si O Si Si Si O O O O Si O O O O O O O Si O Si O Si O Si Si O O Si O Si O O O O O Si O O Si O Si Si O O Si O O O O Si Si O O O Si O Si O O O O O O O O Si O Si Si O Hf O O Hf O Hf O O Hf O Hf O O O O O Hf Hf O O Hf O O O O Hf O O Hf O O O O O O O Hf Hf O O O O Hf O Hf O Hf Hf O O Hf Hf Hf O O Hf O O Hf O Hf O O O O Hf O Hf O O O O Ge O O O Ca Ge Ge O O O Ge Ge Ge O O O O Ca O O O O", "tags": "0111000110110110100101010110110110111100010001011111101100011000100111012211111112222121122112112121121111221221212222211222112122222111221121211111111111111111111111", "positions_angstrom": [[1.367, 3.552, 9.273], [3.339, 5.244, 10.333], [6.659, 5.181, 9.783], [7.363, 3.546, 13.559], [2.68, 0.043, 7.478], [1.785, 3.06, 7.777], [7.221, 2.867, 6.162], [5.234, 6.806, 12.721], [0.657, 7.036, 13.2], [1.906, 1.447, 7.71], [3.833, 0.69, 12.811], [4.252, 6.386, 11.336], [5.672, 4.278, 8.865], [8.708, 1.25, 13.718], [3.332, 3.173, 14.156], [3.459, 10.0, 8.824], [1.247, 8.877, 15.019], [0.466, 3.497, 6.852], [2.461, 7.602, 8.804], [2.591, 9.134, 16.047], [6.526, 1.433, 5.761], [0.301, 5.526, 12.763], [8.234, 2.994, 7.514], [7.578, 9.695, 10.801], [9.153, 5.465, 6.784], [6.158, 8.079, 12.929], [7.932, 2.45, 14.606], [6.089, 9.77, 6.995], [10.196, 0.726, 11.254], [3.992, 9.874, 13.741], [8.081, 5.749, 9.102], [10.438, 9.646, 11.012], [0.861, 4.981, 11.375], [5.876, 3.805, 6.375], [2.61, 2.964, 11.522], [0.864, 9.326, 12.282], [5.655, 6.215, 10.445], [2.106, 4.226, 10.59], [10.291, 7.312, 8.097], [7.688, 7.738, 7.572], [4.943, 3.433, 7.685], [7.999, 6.981, 18.978], [8.811, 6.591, 7.905], [9.366, 3.856, 6.632], [3.839, 0.305, 6.33], [3.754, 7.931, 10.882], [5.399, 0.698, 6.727], [8.987, 8.944, 11.13], [7.5, 7.673, 13.788], [3.063, 8.588, 13.338], [3.087, 5.857, 12.585], [7.556, 7.031, 15.265], [8.204, 4.12, 12.267], [5.242, 8.067, 8.785], [7.21, 4.354, 11.069], [9.194, 5.316, 12.772], [3.756, 8.474, 9.356], [8.5, 3.417, 5.242], [6.584, 8.789, 8.162], [3.504, 10.239, 15.263], [8.909, 6.164, 15.52], [1.533, 9.385, 7.181], [3.312, 3.668, 7.475], [7.314, 9.8, 9.211], [1.197, 1.434, 13.642], [0.505, 9.265, 9.574], [5.182, 1.82, 7.917], [8.958, 1.383, 12.045], [9.199, 2.939, 11.804], [1.471, 8.398, 13.424], [1.046, 8.33, 8.36], [7.626, 0.702, 11.418], [8.82, 9.294, 23.412], [5.322, 0.23, 24.94], [3.145, 6.188, 19.865], [9.723, 2.314, 17.785], [8.777, 0.678, 16.846], [5.032, 5.099, 19.484], [9.163, 4.427, 17.703], [6.946, 4.419, 19.57], [10.5, 2.104, 20.891], [10.568, 5.162, 23.131], [1.816, 4.043, 23.416], [3.57, -0.094, 23.128], [3.569, 5.153, 23.122], [9.109, 3.113, 15.501], [10.57, -0.089, 23.12], [6.74, 1.924, 15.607], [10.219, 4.748, 16.052], [7.07, 6.629, 24.513], [1.818, 0.228, 24.941], [10.643, 1.014, 19.06], [1.536, 10.071, 19.221], [1.816, 2.67, 24.89], [5.391, 7.131, 18.048], [1.868, 3.739, 21.277], [5.315, 2.672, 24.894], [8.897, 5.118, 19.671], [3.568, 2.628, 22.934], [3.363, 3.464, 19.153], [7.137, 2.575, 20.641], [8.817, 5.482, 24.947], [4.56, 4.922, 17.531], [3.448, 7.825, 16.434], [10.657, 8.757, 19.172], [1.835, 8.726, 21.164], [10.569, 7.885, 22.934], [7.069, 7.883, 22.93], [7.215, 7.834, 20.868], [10.57, 6.632, 24.519], [5.32, 5.48, 24.936], [8.803, 3.812, 21.274], [10.57, 2.635, 22.933], [6.796, 9.175, 19.186], [3.57, 6.627, 24.509], [3.57, 7.879, 22.925], [10.571, 1.378, 24.514], [7.071, -0.09, 23.123], [7.07, 1.376, 24.518], [3.47, 2.43, 20.869], [8.806, 9.05, 21.321], [8.821, 0.228, 24.94], [1.819, 9.293, 23.412], [3.57, 1.376, 24.518], [1.699, 4.819, 19.293], [5.15, 3.733, 21.211], [8.819, 7.924, 24.886], [3.758, 7.895, 20.8], [5.319, 7.921, 24.884], [8.822, 2.67, 24.888], [5.319, 4.038, 23.415], [7.07, 5.158, 23.124], [8.82, 4.045, 23.418], [5.483, 9.29, 13.807], [5.596, 0.368, 17.688], [8.682, 1.364, 20.954], [1.822, 7.922, 24.885], [5.321, 9.292, 23.412], [5.315, 1.272, 20.326], [10.364, 7.799, 20.84], [1.822, 5.481, 24.942], [10.782, 6.067, 19.902], [7.064, 2.631, 22.937], [1.349, 5.018, 17.35], [5.341, 10.252, 19.394], [1.978, 1.069, 20.759], [7.588, 8.3, 16.372], [6.488, 8.788, 11.519], [3.035, 3.38, 16.614], [7.095, 1.144, 17.167], [6.957, 7.884, 17.912], [6.128, 6.299, 15.589], [3.419, 5.429, 15.449], [1.01, 4.746, 14.101], [2.634, 1.982, 12.959], [2.897, 4.865, 13.92], [4.577, 6.387, 16.476], [0.771, 2.553, 16.646], [5.482, 6.664, 20.743], [3.733, 9.463, 19.38], [7.559, 2.125, 18.59], [10.595, 0.598, 15.217], [5.394, 9.156, 21.274], [1.92, 9.957, 17.269], [8.694, 6.496, 21.231], [10.505, 3.495, 19.447]]}, "run_times": ["melt and quench of 2 cells with the learned potential PET-MAD, 64 runs (166 atoms): 2,285 to 4,811 s each on 4 vCPUs (AMD EPYC, Intel Xeon).", "r²SCAN relaxation, 128 runs (166 atoms): 95 to 694 s each on 16 vCPUs (AMD EPYC, Intel Xeon).", "HSE06 single point, 4 runs (166 atoms): 393 to 558 s each on 16 vCPUs (AMD EPYC)."]}